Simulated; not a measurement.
{"formula": "Hf2AuZn16", "space_group": "R3m", "property": "relaxed structure and formation energy", "method": {"name": "r²SCAN", "program": "dft", "known_error": "On alloys and other crystals with few anions or none in our tests, it missed measured formation enthalpies by 0.05 eV per atom and volumes by 1.5% on average. Its competing phases and elements may have used any of our builds. Put on one zero, their energies agreed within 0.13 meV per atom in nine of ten, but about one magnetic run in fifty ended in another state."}, "notes": ["A learned potential took the relaxation's first steps, and DFT finished it. No distortion of lower symmetry was looked for, except any that an order of spins or orbitals brings, so the crystal may be unstable against one.", "The values with spin–orbit coupling rest on a further run, with no atom moved. All the others leave it out.", "The hull is built from a list of measured and predicted phases of these elements, in the same method. Most of those were relaxed by a learned potential and then loosely by DFT, which in a few left the potential's cell as it was.", "In our tests the cohesive energies of 22 transition metals missed by 0.4 eV per atom on average, and a compound carries its elements' errors in proportion.", "The states at the Fermi level are averaged over about 0.1 eV.", "A label such as Hf1 counts that element's sites, in the structure's order.", "The formation energy is relative to hcp Hf, fcc Au and hcp Zn.", "Our list of phases has no other structure of this formula, so none was compared."], "values": {"formation_energy_eV_per_atom": -0.156, "energy_above_hull_meV_per_atom": 16, "cohesive_energy_eV_per_atom": 2.25, "band_gap_eV": 0.0, "states_at_fermi_level_per_eV_per_atom": 0.21, "unenhanced_sommerfeld_coefficient_mJ_per_K2_per_mol_of_atoms": 0.48, "density_g_per_cm3": 9.49, "volume_Å3_per_atom": 14.73, "magnetic_order": "none", "formation_energy_with_spin_orbit_eV_per_atom": -0.157, "band_gap_with_spin_orbit_eV": 0.0, "states_at_fermi_level_with_spin_orbit_per_eV_per_atom": 0.21, "dimensions_of_bonding": 3, "is_polar": true, "nearest_neighbours_Å": {"Zn–Zn": 2.45, "Au–Zn": 2.66, "Hf–Zn": 2.94, "Hf–Au": 3.0}, "neighbours": {"Hf1": "19 Zn at 2.94 to 3.35 Å", "Hf2": "1 Au at 3.00 Å and 18 Zn at 3.04 to 3.37 Å", "Au": "13 Zn at 2.66 to 2.96 Å and 1 Hf at 3.00 Å", "Zn1": "12 Zn (3 at 2.60, 3 at 2.79 and 6 at 2.96 Å), 1 Au at 2.66 Å and 1 Hf at 2.94 Å", "Zn2": "8 Zn at 2.45 to 2.69 Å, 1 Au at 2.80 Å and 3 Hf (1 at 3.08 and 2 at 3.30 Å) [distorted icosahedron]", "Zn3": "9 Zn at 2.52 to 2.60 Å, 1 Au at 2.67 Å and 2 Hf at 3.27 and 3.37 Å [icosahedron]", "Zn4": "9 Zn at 2.45 to 2.79 Å and 3 Hf (1 at 3.05, 1 at 3.26 and 1 at 3.35 Å) [distorted icosahedron]", "Zn5": "9 Zn at 2.52 to 2.96 Å, 1 Au at 2.96 Å and 2 Hf at 3.04 and 3.05 Å"}, "lowest_mixture_of_other_formulas": [{"formula": "Hf5Zn39", "space_group": "C2/m", "share_of_atoms": 0.803, "formation_energy_eV_per_atom": -0.155, "structure_is_by_analogy": true}, {"formula": "AuZn3", "space_group": "Pm-3n", "share_of_atoms": 0.155, "formation_energy_eV_per_atom": -0.18, "structure_is_from": "the Materials Project"}, {"formula": "HfAuZn", "space_group": "P-62m", "share_of_atoms": 0.042, "formation_energy_eV_per_atom": -0.469, "structure_is_from": "OQMD"}], "energy_above_that_mixture_meV_per_atom": 16}, "structure": {"cell": {"a": 8.711, "c": 12.778}, "sites": [["Hf", "3a", 0, 0, 0], ["Hf", "3a", 0, 0, 0.3266], ["Au", "3a", 0, 0, 0.5616], ["Zn", "3a", 0, 0, 0.7697], ["Zn", "9b", 0.1598, 0.8402, 0.1499], ["Zn", "9b", 0.1691, 0.8309, 0.499], ["Zn", "9b", 0.1731, 0.8269, 0.8476], ["Zn", "18c", 0.03, 0.3627, 0.3318]], "relaxed_in": "r²SCAN", "before_relaxation": {"source": "a calculated one from the Alexandria database", "space_group": "R3m", "cell": {"a": 8.822, "c": 12.982}, "sites": [["Hf", "3a", 0, 0, 0], ["Hf", "3a", 0, 0, 0.3288], ["Au", "3a", 0, 0, 0.561], ["Zn", "3a", 0, 0, 0.77], ["Zn", "9b", 0.1594, 0.8406, 0.1495], ["Zn", "9b", 0.1695, 0.8305, 0.5], ["Zn", "9b", 0.174, 0.826, 0.849], ["Zn", "18c", 0.029, 0.3617, 0.3326]]}}, "notes_on_the_results": {"notes": ["No lower state came from starting with parallel or opposed spins."]}, "run_times": {"relaxation_and_ground_state": ["The learned potential PET-MAD, first guess at the structure, which DFT may not use (19 atoms): 15 s on 4 vCPUs (AMD EPYC).", "r²SCAN single point, 7 runs (19 atoms): from 28 s (112 k-points, light settings) to 61 s (112 k-points, spin-polarised, light settings) on 4 vCPUs (Intel Xeon), summing to 5.7 min.", "r²SCAN single point, 5 runs: from 12 s (19 atoms, 400 k-points) to 92 s (38 atoms, 56 k-points, spin-polarised, light settings) on 16 vCPUs, summing to 5.1 min.", "r²SCAN relaxation (19 atoms, 175 k-points, 4 steps): 31 s on 16 vCPUs (Intel Xeon).", "r²SCAN single point with band energies (19 atoms, 175 k-points, bands at 98 k-points): 23 s on 16 vCPUs (AMD EPYC).", "r²SCAN single point with density of states (19 atoms, 80 k-points, 640-point k-mesh for the density of states): 24 s on 16 vCPUs (Intel Xeon).", "r²SCAN+SOC single point with density of states (19 atoms, 80 k-points, 640-point k-mesh for the density of states): 87 s on 16 vCPUs (Intel Xeon).", "Together these used 2.5 vCPU-hours."]}}